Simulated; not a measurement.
{"formula": "BiSbO3", "space_group": "Pnnm", "property": "refractive index and optical absorption", "method": {"name": "r²SCAN+rVV10 by independent particles, moved to HSE06's gap, without excitons, local fields, phonons or spin–orbit coupling", "program": "dft", "known_error": "In our tests on 54 crystals with direct gaps over 1.2 eV, it missed the refractive index measured below the gap by 3% on average, while Abbe numbers were about a quarter too high, and absorption near the edge was often only half the measured."}, "notes": ["Local fields would lower the index and the absorption most for light polarised perpendicular to its layers. In our tests on four layered semiconductors, that index less the one within the layers was 0.2 to 0.6 too high, so a large birefringence may be half the real one, and a small one many times too small or of the wrong sign. If p, d or f levels of Bi and Sb form a band edge, spin–orbit coupling mixes them, which can shrink the spread between polarisations.", "The onsets share the error of HSE06's gap. In our tests on 56 compounds of Tl, Pb or Bi, HSE06 without spin–orbit coupling missed the measured gap by 0.5 eV on average, and was usually too wide.", "Coordinates of k are in the reciprocal axes of the conventional cell.", "The remaining notes are on the crystal's structure and ground state.", "Without spin–orbit coupling, a wide gap in r²SCAN+rVV10 of an oxide of Bi is typically within about 10% of the measured edge of absorption.", "With spin–orbit coupling a gap in r²SCAN+rVV10 is usually too narrow, so it needn't be nearer the real one than the gap without."], "caution": "Some of these results are doubtful; see the notes after them.", "values": {"refractive_index_at_long_wavelengths": 2.25, "electronic_permittivity": 5.04, "refractive_index_at_589_nm": 2.35, "refractive_index_at_589_nm_by_polarisation": {"along a": 2.28, "along b": 2.29, "along c": 2.47}, "birefringence_at_long_wavelengths": 0.147, "birefringence_at_589_nm": 0.184, "abbe_number": 16, "onset_of_direct_absorption_at_1_per_μm_eV": 3.83, "onset_above_band_gap_eV": 0.02, "onset_of_direct_absorption_at_10_per_μm_eV": 4.02, "direct_absorption_at_589_nm_per_μm": 0, "efficiency_of_an_ideal_solar_cell_0.5_μm_thick_by_direct_absorption_percent": 0.2}, "structure": {"cell": {"a": 5.78, "b": 14.2, "c": 4.263}, "sites": [["Bi", "4g", 0.237, 0.0923, 0], ["Sb", "4g", 0.1883, 0.3554, 0], ["O", "4g", 0.0896, 0.2257, 0], ["O", "4g", 0.1383, 0.5984, 0], ["O", "4g", 0.4032, 0.8751, 0]], "relaxed_in": "r²SCAN+rVV10", "starting_structure": "a guess, made by putting other elements into another crystal's structure, and relaxing or resizing it with learned potentials"}, "ground_state": {"method": "r²SCAN+rVV10", "program": "dft", "energy_above_hull_meV_per_atom": 89, "magnetic_order": "none"}, "notes_on_the_results": {"notes": ["Every transition is moved up by 0.62 eV, which makes the least direct gap 3.81 eV, as in HSE06. That is also its band gap, to within 0.02 eV.", "The transition across r²SCAN+rVV10's least direct gap, at a point near k = (0.4, 0, 0.38), is allowed: its Kane energy 2|p|²/m is 1.01 eV, as a mean over polarisations (0.20 along a, 1.8 along b and 0.98 along c). That is summed over the 2 transitions within about 0.03 eV of the lowest.", "Some polarisation reaches 1 per μm at 3.81 eV, and at 3.92 eV all of them do, a spread of 0.11 eV. By axis, it is first reached at 3.92 eV along a, 3.81 eV along b and 3.84 eV along c.", "Up to 11 eV, the mean ε₂, smoothed, has peaks of 5.5 at 4.6 eV and 7.6 at 5.5 eV.", "Spin–orbit coupling, which is left out, narrows the least direct gap by 0.30 eV, and may move the onsets by as much.", "The remaining notes are on the crystal's structure and ground state.", "The crystal's relaxation began in space group P2_1/c with 20 atoms in the primitive cell, and ended within 0.03 Å of the higher symmetry of space group Pnnm.", "Learned potentials relaxed some other structures of this formula and put them higher, and DFT didn't calculate them, so one may still be lower."]}, "run_times": {"this_property": ["HSE06 single point with band energies (20 atoms, 18 k-points, bands at 9 k-points): 34 s on 16 vCPUs (AMD EPYC).", "r²SCAN+rVV10 single point with independent-particle optics, 2 runs (20 atoms, 60 k-points): 14 s (1 k-point for the optics, 35 empty bands) and 7.0 min (70 empty bands) on 16 vCPUs (AMD EPYC).", "Together these used 2.1 vCPU-hours."]}}